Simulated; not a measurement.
{"formula": "Mg2HgCdS4", "space_group": "I-42m", "property": "point defect", "of": {"defect": "Li on Hg's site"}, "method": {"name": "HSE06 supercell at one k-point, with the atoms held where r²SCAN left them after a search in PBEsol, and corrected for its size", "program": "VASP 6.6.1, with our DFT code for the band gap and the permittivities, and pydefect 0.10.1 for the correction", "known_error": "Only two deep acceptors' levels were checked, which were 0.06 and 0.13 eV deeper than measured; it binds localised holes less deeply than our study in r²SCAN, by up to 2 eV in the widest gaps."}, "notes": ["Charges from +1 to −1 were calculated, in a supercell of 48 atoms whose images lie 10.8 Å apart. There, at one mean-value k-point, away from Γ, VASP relaxed ten defect structures with PBEsol, and then, with r²SCAN, the best at each charge that the defect held. A relaxation stops, often at its first step in the second functional, once it is predicted to gain under 4 meV more in the first or 8 meV in the second, and that gain is counted. One that runs out of steps may have up to 50 meV left. The size correction (after Kumagai and Oba) uses a static permittivity of 8.8 to 9.6 by axis.", "VASP then ran HSE06 on three of the defect's structures and on the perfect cell, with the atoms held. Those are the states that were stable in r²SCAN or might become so, and the hybrid hasn't tested any other charge. The valence-band top is the perfect cell's highest level, moved by r²SCAN's step from its k-point to the true top, and the gap of 2.6 eV is HSE06's by our DFT code. These values leave out spin–orbit coupling, which hardly changes the ground state's gap.", "This Li has no valence electron left to give once the defect's charge is −1, so at +1 the further holes are on the host's atoms. Only the nearest neighbours are listed, so longer bonds may be left out.", "The remaining notes are on the crystal's structure and ground state.", "The gap in r²SCAN is typically 20 to 30% too narrow, by our tests."], "caution": "Some of these results are doubtful; see the notes after them.", "values": {"host_band_gap_eV": 2.58, "stable_charges": null, "transition_levels": [{"charges": "+1/-1", "above_valence_band_eV": null, "below_conduction_band_eV": null}]}, "structure": {"cell": {"a": 5.799, "c": 11.475}, "sites": [["Mg", "4d", 0, 0.5, 0.25], ["Hg", "2a", 0, 0, 0], ["Cd", "2b", 0, 0, 0.5], ["S", "8i", 0.2479, 0.2479, 0.3673]], "relaxed_in": "r²SCAN", "starting_structure": "a calculated one from the Alexandria database"}, "ground_state": {"method": "r²SCAN", "program": "our DFT code", "energy_above_hull_meV_per_atom": 27, "magnetic_order": "none"}, "notes_on_the_results": {"notes": ["As the Fermi level rises through the gap, the defect's charge seems to go from +1 to −1. (+1/−1) isn't settled: at a charge of 0, the study in r²SCAN, with self-interaction taken out, traps its hole, and the hybrid binds it less than that study does, and by under 0.6 eV if at all, on a structure from that study. Whatever that state's energy, the charges +1 and −1 cross 0.59 eV above the valence-band top and 1.99 eV below the conduction-band bottom, so the acceptor level is at least that deep. The charge of +1 may not be stable at all, since the state at a charge of 0 may lie lower.", "Counting from the valence-band top, the study from r²SCAN's energies, in the same gap, has (+1/0) unsettled at 0.28 eV; (0/−1) at 0.60 eV. That study's energy at a charge of 0 isn't plain r²SCAN's, whose self-interaction tends to spread a carrier. The trapped hole's energy is taken from its orbital, as calculated in the same structure without that carrier.", "At a charge of −1, it has 4 S at 2.48 Å, where Hg had 4 S at 2.57 Å. At a charge of +1, it has 4 S at 2.34 to 2.47 Å, where Hg had 4 S at 2.57 Å, and lies 0.5 Å off the site, and 2 S atoms have moved 1.0 to 1.1 Å off their sites, and two S have formed a bond of 2.12 Å.", "With self-interaction taken out, the study in r²SCAN traps a hole 0.60 eV from the valence-band top, at a charge of 0. Methods can differ by half an eV or more on such a carrier, even on one structure.", "These further numbers aren't settled. A state at a charge of 0 isn't counted, since a carrier is bound less than in r²SCAN with its self-interaction taken out. If it is counted, then by HSE06's own states, at +1, 0 and −1, the metastable (0/−1) lies 0.17 eV above the valence-band top.", "HSE06 often makes so wide a gap too narrow, by a few tenths of an eV or, in the widest, by over 2 eV, so levels may lie further from one edge or both than is given, and one just inside the true gap may be missed."]}, "run_times": {"this_property": ["Our DFT code, r²SCAN single point (8 atoms, 75 k-points): 7 s on 4 vCPUs (AMD EPYC).", "Our DFT code, HSE06 single point with band energies (8 atoms, 75 k-points, bands at 1 k-point): 42 s on 16 vCPUs (AMD EPYC).", "Our DFT code, r²SCAN single point with band energies (8 atoms, 5×5×5 k-mesh, bands at 4 k-points): 7 s on 4 vCPUs (AMD EPYC).", "Our DFT code, r²SCAN DFPT Γ-point phonons, permittivity and Born charges with their ground state (8 atoms, 75 k-points, further k-points of its own for the field's response): 22 s on 16 vCPUs (AMD EPYC).", "pydefect, finite-size charge corrections, 15 runs: 2 to 4 s each on 4 vCPUs (AMD EPYC), summing to 55 s.", "Its runs, timed or not, include those on the perfect crystal, and the semilocal search for the defect's structures."]}}